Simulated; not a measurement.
{"step": "H in the O vacancy → the vacancy + H on a nearby anion, in a cell of charge +1", "site": "a vacancy of O", "place": "2.2 Å into the amorphous InGaZnO₄ from interface 2, amorphous InGaZnO₄ over amorphous SiO₂", "stack": "amorphous SiO₂ on amorphous InGaZnO₄", "series": ["the reactions of one O vacancy (at O134, a vacancy of O) in a stack of amorphous SiO₂ on amorphous InGaZnO₄, by the reagent", "the step H in the O vacancy → the vacancy + H on a nearby anion, in a cell of charge +1, at the O vacancy of amorphous InGaZnO₄ in a stack of amorphous SiO₂ on amorphous InGaZnO₄, by its depth at interface 2, amorphous InGaZnO₄ over amorphous SiO₂"], "model": "The clean cell has 245 atoms and is 11.0 × 11.0 Å in the plane. It repeats 14 Å of amorphous InGaZnO₄ and 12 Å of amorphous SiO₂, with no vacuum. The periodic stack has 14 Å of amorphous InGaZnO₄ and 12 Å of amorphous SiO₂, with two abrupt interfaces and no hydrogen. Both glasses were melted and quenched together, with walls to keep their cations from mixing, on the learned potential NEP89, and then annealed on the learned potential PET-MAD, while a restraint kept the layers from polarising along the normal. This one was chosen from 8 that r²SCAN relaxed, by their energies, gaps, built-in fields and odd coordinations. r²SCAN aged it by keeping whichever of 644 local disturbances lowered it, and relaxed its atoms and its period at a fixed area. The disorder of so small a cell leaves a built-in field of about 0.6 V/nm in the amorphous SiO₂, in r²SCAN. It is one model of many possible local structures.", "method": "Plane-wave PAW DFT in our DFT code, with waves that fade out about a cutoff of 510 eV and end at 561, the one k-point (¼, ¼, ¼) and 0.01 eV of Gaussian smearing. A model of springs sketched routes for this step, with its possible partners and the sides from which they meet. A learned potential followed those, and proposed 4 routes. The meta-GGA r²SCAN took a single point at each one's top, and relaxed the ends of the lowest 2, with all atoms free in a fixed lattice. It ran a climbing-image nudged elastic band of five inner images on 1 of them. The screened hybrid HSE06 then relaxed that route's ends and band again. The values in the double range-separated hybrid HISS are single points on HSE06's structures. A charge's periodic images are removed by this study's own solution of Komsa and Pasquarello's model for layered dielectrics. A band edge is the bulk's in the same functional, lined up by the potential in its layer. Every functional's start, top and end were solved with a search for lower electronic states. This is one step at one site of one model, and another mechanism can be lower. The energies have no vibrations, tunnelling or temperature.", "known_errors": "Against 10 measured activation energies of H₂'s reaction with dangling bonds and of the H's loss, with zero-point terms, HSE06 was 0.35 eV off on average (16% of their size). That missed our marks, but beat predicting no change between like cases. The others' mean misses were: HISS 0.36 eV (17%), r²SCAN 0.39 eV (18%). At the Si and Ge of a channel, its barriers counted from H₂ in the gas were on average 0.33 eV too low (21%), and its energies to free an H atom 0.48 eV too high (18%). Some of the measured barriers count from H₂ dissolved in the oxide, which could move that first error by 0.1 eV (6%) either way. Those are all in Si, SiGe, SiC or SiO₂, and no other material's, passivant's or step's energy was checked. In 162 cases drawn at random, a wider search from another seed found a top over 0.1 eV lower in r²SCAN for 11, by up to 1.05 eV (65% of its barrier). In 124 cases, VASP's r²SCAN barrier on the same structures differed by 0.01 eV on average (0.9%).", "notes": ["In r²SCAN another route's end, with the products placed otherwise, lies 0.26 eV under this one's, so the barrier from there is that much higher."], "conventions": "The reaction energy is the end's less the start's. Each is this route's own local minimum, with the reactants or the products side by side, and their lowest form can lie well under it. Atoms keep their numbers in the clean stack, but for added ones and the site's own H, which follow those, and z runs across the layers. Each near atom is given in one periodic image, so a bond may cross the cell's edge. An IAO charge is an atom's charge in our DFT code's intrinsic atomic orbitals. This thin cell's gap is wider than the bulk's, so it can hold a carrier on atoms that it would leave in a thick layer.", "bonds_in_HSE06": {"broken": ["Ga15–H246", "Zn44–H246"], "formed": ["Ga15–Zn43", "Zn43–Zn44", "O75–H246"]}, "barrier_eV": {"HSE06": 1.29, "HISS": 1.51, "r²SCAN": 1.2}, "reverse_barrier_eV": {"HSE06": 1.16, "HISS": 1.26, "r²SCAN": 1.07}, "reaction_energy_eV": {"HSE06": 0.13, "HISS": 0.25, "r²SCAN": 0.13}, "agreement_of_the_functionals": {"spread_of_the_barrier": "0.31 eV, or 24% of HSE06's barrier", "all_give_the_reaction_energy_one_sign": true}, "paths": {"HSE06": {"distance_along_it_angstrom": [0.0, 0.79, 1.5, 2.07, 2.61, 3.3, 3.88], "uncorrected_energy_eV": [0.0, 0.43, 1.28, 0.48, 0.29, 0.15, 0.12], "lengths_angstrom": {"Ga15–Zn43": [4.1, 3.95, 3.83, 3.72, 3.41, 2.91, 2.76], "Ga15–H246": [1.7, 1.61, 1.78, 2.23, 2.44, 2.54, 2.58], "Zn43–Zn44": [3.83, 3.79, 3.69, 3.48, 3.04, 2.68, 2.74], "Zn44–H246": [1.79, 2.46, 2.9, 3.08, 3.11, 3.27, 3.43], "O75–H246": [2.96, 2.3, 1.42, 0.99, 0.98, 0.97, 0.97]}}, "r²SCAN": {"distance_along_it_angstrom": [0.0, 0.47, 1.07, 1.64, 2.36, 3.03, 3.73], "uncorrected_energy_eV": [0.0, 0.13, 0.58, 1.19, 0.39, 0.18, 0.12], "lengths_angstrom": {"Ga15–Zn43": [4.04, 3.86, 3.8, 3.7, 3.44, 2.95, 2.71], "Ga15–H246": [1.7, 1.64, 1.59, 1.76, 2.3, 2.48, 2.54], "Zn43–Zn44": [3.75, 3.66, 3.7, 3.6, 3.18, 2.67, 2.69], "Zn44–H246": [1.77, 2.12, 2.7, 3.0, 3.14, 3.22, 3.43], "O75–H246": [2.96, 2.71, 2.13, 1.43, 0.99, 0.98, 0.97]}}}, "hydrogen's_vibrations_in_r²SCAN": {"moving_atoms_with_all_others_held": ["H246"], "harmonic_modes_per_cm": {"start": [663, 956, 1412], "top": ["1137i", 883, 1178], "end": [686, 845, 3478]}, "zero_point_energy_to_add_eV": {"barrier": {"H": -0.06, "D": -0.043}, "reverse_barrier": {"H": -0.183, "D": -0.129}, "reaction_energy": {"H": 0.123, "D": 0.087}}}, "rates": {"about": "Estimates as (kT/h) exp(−barrier/kT), with any zero-point term above, and with no entropy or tunnelling. They are for atoms that already lie as at that end, so the supply of a reactant isn't in them. A barrier under 0.15 eV has none, nor has a path with no top between its ends, or an end that is held or that lies over a dip. The isotope ratio is from the harmonic partition functions of the modes above. An error of 0.1 eV is a factor of 18 at 125 °C, and of 6 at 400 °C.", "forward at 125 °C": {"log10_per_second": {"HSE06": -2.7, "HISS": -5.4, "r²SCAN": -1.5}, "spread_in_decades": 3.9, "rate_over_that_with_D_for_every_moving_H": 1.8}, "forward at 400 °C": {"log10_per_second": {"HSE06": 3.9, "HISS": 2.3, "r²SCAN": 4.6}, "spread_in_decades": 2.3, "rate_over_that_with_D_for_every_moving_H": 1.6}, "reverse at 125 °C": {"log10_per_second": {"HSE06": 0.6, "HISS": -0.7, "r²SCAN": 1.7}, "spread_in_decades": 2.4, "rate_over_that_with_D_for_every_moving_H": 5.1}, "reverse at 400 °C": {"log10_per_second": {"HSE06": 5.8, "HISS": 5.1, "r²SCAN": 6.5}, "spread_in_decades": 1.4, "rate_over_that_with_D_for_every_moving_H": 2.7}}, "electrons_in_HSE06": {"gap of amorphous InGaZnO₄, eV": 2.62, "start": {"iao_charges": {"H246": -0.3, "Ga15": 0.88, "Zn44": 1.49, "Zn43": 1.52, "O75": -0.98}}, "top": {"iao_charges": {"H246": 0.1, "Ga15": 0.51, "Zn44": 1.45, "Zn43": 1.52, "O75": -0.9}, "localised orbitals over the valence edge of amorphous InGaZnO₄": [{"eV": 0.51, "spin": "both", "filling": 1.0, "largest_shares": {"H246": 0.22, "O75": 0.17, "Ga15": 0.14, "O227": 0.08}}, {"eV": 4.22, "spin": "both", "filling": 0.0, "largest_shares": {"Zn44": 0.12, "H246": 0.05, "In39": 0.03, "Ga15": 0.03}}]}, "end": {"iao_charges": {"H246": 0.38, "Ga15": 0.33, "Zn44": 1.36, "Zn43": 1.37, "O75": -0.82}, "localised orbitals over the valence edge of amorphous InGaZnO₄": [{"eV": 0.24, "spin": "both", "filling": 1.0, "largest_shares": {"Ga15": 0.17, "Zn43": 0.14, "Zn44": 0.12, "O218": 0.09}}, {"eV": 4.27, "spin": "both", "filling": 0.0, "largest_shares": {"Zn44": 0.12, "Ga15": 0.09, "Zn43": 0.05, "O95": 0.04}}]}}, "ends_in_HSE06": {"start": [{"atom": "H246", "bonds_angstrom": {"Ga15": 1.696, "Zn44": 1.786}, "bond_angles_degrees": [121.4]}, {"atom": "Ga15", "bonds_angstrom": {"H246": 1.696, "O218": 1.805, "O227": 1.873, "O95": 1.876}, "bond_angles_degrees": [99.2, 100.0, 103.0, 109.1, 112.5, 132.3]}, {"atom": "Zn44", "bonds_angstrom": {"H246": 1.786, "O133": 1.917, "O232": 1.921, "O89": 2.161}, "bond_angles_degrees": [84.3, 91.5, 111.2, 115.5, 123.9, 127.1]}, {"atom": "Zn43", "bonds_angstrom": {"O211": 1.802, "O138": 1.818, "O87": 1.976}, "bond_angles_degrees": [111.6, 123.4, 125.0]}, {"atom": "O75", "bonds_angstrom": {"Zn42": 1.978, "In23": 2.016, "In21": 2.034}, "bond_angles_degrees": [99.6, 115.2, 124.6]}], "end": [{"atom": "H246", "bonds_angstrom": {"O75": 0.969}}, {"atom": "Ga15", "bonds_angstrom": {"O218": 1.824, "O227": 1.915, "O95": 1.949, "Zn43": 2.763, "Zn44": 2.811}}, {"atom": "Zn44", "bonds_angstrom": {"O133": 1.92, "O232": 1.934, "Zn43": 2.744, "Ga15": 2.811}, "bond_angles_degrees": [59.6, 93.9, 100.4, 105.7, 120.5, 145.3]}, {"atom": "Zn43", "bonds_angstrom": {"O211": 1.87, "O138": 1.934, "O87": 2.218, "Zn44": 2.744, "Ga15": 2.763}}, {"atom": "O75", "bonds_angstrom": {"H246": 0.969, "In23": 2.133, "In21": 2.173, "Zn42": 2.25}, "bond_angles_degrees": [94.3, 103.4, 107.2, 108.4, 117.6, 123.9]}]}, "near_atoms_in_HSE06_angstrom": {"start": {"H246": [-0.28, -1.15, 0.56], "O75": [0.16, 1.44, -0.81], "Ga15": [1.32, -0.86, 1.04], "Zn42": [2.08, 1.33, -1.26], "O95": [2.67, 0.24, 0.33], "In21": [-0.64, 0.85, -2.59], "O227": [1.03, 0.04, 2.65], "Zn44": [-1.44, -1.95, 1.65], "In23": [-0.73, 3.04, 0.04], "O228": [-2.42, 0.04, -1.88], "O138": [-0.15, -1.22, -2.92], "O88": [-2.28, 1.12, 2.03], "Zn43": [-0.68, -2.71, -2.03], "O71": [1.54, 0.56, -3.06], "O218": [1.98, -2.52, 1.28], "Zn55": [2.46, 1.42, 2.08], "O204": [1.65, 2.98, 1.21], "O133": [-3.29, -1.64, 1.26], "O87": [-2.61, -2.64, -1.59], "O92": [-2.66, 2.93, -0.81], "O232": [-0.75, -3.62, 2.3], "O211": [0.43, -4.04, -1.55], "O81": [0.63, 4.48, -0.72], "O199": [-1.75, 2.43, -3.45]}, "top, those over 0.1 Å from the start": {"H246": [0.0, 0.0, 0.0], "O75": [0.06, 1.24, -0.7], "Ga15": [1.23, -0.87, 0.96], "In23": [-0.8, 2.96, 0.09], "Zn43": [-0.61, -2.69, -1.86], "O211": [0.4, -4.11, -1.41], "O81": [0.55, 4.34, -0.74]}, "end, those over 0.1 Å from the start": {"H246": [-0.26, 0.79, -0.21], "O75": [0.0, 1.5, -0.81], "Ga15": [1.19, -1.02, 0.92], "Zn42": [2.19, 1.26, -1.29], "O95": [2.59, 0.17, 0.28], "In21": [-0.67, 0.78, -2.75], "O227": [0.94, -0.05, 2.55], "Zn44": [-1.4, -1.96, 1.5], "In23": [-0.87, 3.31, -0.08], "O138": [-0.12, -1.32, -2.73], "Zn43": [-0.36, -2.22, -1.03], "O218": [2.09, -2.54, 1.38], "Zn55": [2.41, 1.31, 2.03], "O87": [-2.52, -2.57, -1.44], "O92": [-2.76, 3.0, -0.81], "O211": [0.39, -3.9, -1.32]}}, "run_times": ["r²SCAN relaxation in our DFT code (245 atoms): 102 s on 16 vCPUs (AMD EPYC).", "r²SCAN single point with a search for lower states in our DFT code, 4 runs (245 atoms): 126 to 279 s each on 16 vCPUs (AMD EPYC).", "sketches of the reaction's routes from a model of springs: 5 s on 2 vCPUs (AMD EPYC).", "searches for saddles and their ends with a learned potential, and not DFT (245 atoms): 39 s on one shared H100.", "r²SCAN single point in our DFT code, 4 runs (245 atoms): 46 to 67 s each on 16 vCPUs (AMD EPYC).", "r²SCAN relaxation of a reaction's end in our DFT code, 4 runs (245 atoms): 94 to 385 s each on 16 vCPUs (AMD EPYC, Intel Xeon).", "r²SCAN elastic band in our DFT code (245 atoms): 1,648 s on 16 vCPUs (Intel Xeon).", "HSE06 relaxation in our DFT code (245 atoms): 22 s on one H200.", "HSE06 single point with a search for lower states in our DFT code, 4 runs (245 atoms): 39 to 43 s each on one H200.", "HSE06 relaxation of a reaction's end in our DFT code, 2 runs (245 atoms): 20 to 24 s each on one H200.", "HSE06 elastic band in our DFT code (245 atoms): 110 s on one H200.", "HISS single point with a search for lower states in our DFT code, 4 runs (245 atoms): 59 to 81 s each on one H200.", "r²SCAN displacements of hydrogen in our DFT code, 3 runs (245 atoms): 188 to 240 s each on 16 vCPUs (AMD EPYC)."]}